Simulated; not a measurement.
{"formula": "C14H12MnNO3", "space_group": "P-1", "property": "orbital make-up of the electronic states", "method": {"name": "r²SCAN+rVV10, with Löwdin's projections of the states", "program": "our DFT code", "known_error": "In our tests on 61 crystals, our DFT code and VASP agreed within 0.05 eV on a centre and 1 point on a share nine times in ten, but another choice of orbitals often changes a share by 10 to 60% of itself, and typically moves a centre by 0.1 eV, or by 0.3 for an early metal's d and 0.7 for a metal's p."}, "notes": ["Our DFT code projects the states on free atoms' orbitals, made orthogonal by Löwdin's method, and our own script averages over energy, so counts and shares are approximate.", "A shell's centre is the mean energy of the middle 80% of its filled states, over all its element's atoms, and its marks are the means around their 10% and 90% points. Its count includes its share of the bonds, so a formally empty shell has one too.", "What a shell has below the lowest energy that is counted, as in the 2s bands of N, O and F, is left out, so its count can be short.", "Energies are from the valence-band top, and states are counted down to −12 eV. A shell may have gaps between its marks, so its centre is a mean and needn't be a level. Weight in a distant band can pull a mark far out, and the centre too.", "The shares of the highest filled and the lowest empty state are means over any states that are degenerate with them. Those within 0.3 eV can differ, since a flatter band nearby can outweigh that state.", "The rest of the states lies in shells that aren't named, such as most elements' outer s, or in no orbital, as between the atoms. Most metals' empty p shells aren't projected on, so their neighbours' counts and shares take in part of that weight.", "The remaining notes are on the crystal's structure and ground state.", "In a crystal of molecules, the gap in r²SCAN+rVV10 was typically 35 to 45% narrower than by G₀W₀ in our tests."], "values": {"filled_shells": {"N 2p": {"electrons_per_atom": 3.0, "centre_eV": -4.44, "lower_mark_eV": -7.8, "upper_mark_eV": -0.1}, "H 1s": {"electrons_per_atom": 0.7, "centre_eV": -5.66, "lower_mark_eV": -9.1, "upper_mark_eV": -3.2}, "Mn 3d": {"electrons_per_atom": 5.9, "centre_eV": -1.55, "lower_mark_eV": -5.8, "upper_mark_eV": -0.3}, "C 2p": {"electrons_per_atom": 2.7, "centre_eV": -5.13, "lower_mark_eV": -8.6, "upper_mark_eV": -1.5}, "O 2p": {"electrons_per_atom": 4.5, "centre_eV": -6.12, "lower_mark_eV": -8.8, "upper_mark_eV": -2.9}}, "shares_within_0.3_eV_of_the_valence_band_top_percent": {"C 2p": 41, "N 2p": 25, "Mn 3d": 19, "H 1s": 6, "O 2p": 4, "the rest": 5}, "shares_within_0.3_eV_of_the_conduction_band_bottom_percent": {"C 2p": 55, "Mn 3d": 28, "O 2p": 5, "H 1s": 1, "the rest": 11}, "shares_of_the_highest_filled_state_percent": {"C 2p": 36, "N 2p": 33, "Mn 3d": 14, "H 1s": 8, "O 2p": 3, "the rest": 6}, "shares_of_the_lowest_empty_state_percent": {"C 2p": 52, "Mn 3d": 30, "O 2p": 6, "the rest": 11}}, "structure": {"cell": {"a": 6.826, "b": 7.001, "c": 13.076, "alpha": 80.15, "beta": 81.41, "gamma": 89.2}, "sites": [["N", "2i", 0.2221, 0.2237, 0.1569], ["H", "2i", 0.0156, 0.059, 0.3618], ["H", "2i", 0.0653, 0.6085, 0.143], ["H", "2i", 0.096, 0.9595, 0.1391], ["H", "2i", 0.1331, 0.3281, 0.0088], ["H", "2i", 0.1621, 0.1607, 0.7113], ["H", "2i", 0.214, 0.7918, 0.4603], ["H", "2i", 0.2286, 0.9462, 0.2477], ["H", "2i", 0.3069, 0.4766, 0.0487], ["H", "2i", 0.3233, 0.1816, 0.5279], ["H", "2i", 0.3478, 0.491, 0.4043], ["H", "2i", 0.3584, 0.9726, 0.1191], ["H", "2i", 0.3837, 0.256, 0.0075], ["Mn", "2i", 0.2403, 0.6775, 0.7547], ["C", "2i", 0.0023, 0.7917, 0.6727], ["C", "2i", 0.0233, 0.4996, 0.2116], ["C", "2i", 0.0931, 0.3039, 0.2268], ["C", "2i", 0.0837, 0.4658, 0.6901], ["C", "2i", 0.0999, 0.6467, 0.6182], ["C", "2i", 0.1694, 0.2969, 0.6569], ["C", "2i", 0.1998, 0.6554, 0.5144], ["C", "2i", 0.2253, 0.014, 0.1667], ["C", "2i", 0.2626, 0.3273, 0.0498], ["C", "2i", 0.2441, 0.7852, 0.8668], ["C", "2i", 0.2591, 0.3095, 0.5551], ["C", "2i", 0.2738, 0.4878, 0.484], ["C", "2i", 0.4134, 0.4987, 0.7933], ["C", "2i", 0.4283, 0.8377, 0.6809], ["O", "2i", 0.2498, 0.8553, 0.9406], ["O", "2i", 0.4492, 0.0573, 0.3674], ["O", "2i", 0.4744, 0.6211, 0.1849]], "relaxed_in": "r²SCAN+rVV10", "starting_structure": "a measured one from the Crystallography Open Database"}, "ground_state": {"method": "r²SCAN+rVV10", "program": "our DFT code", "energy_above_hull_meV_per_atom": 242, "magnetic_order": "none"}, "notes_on_the_results": {"notes": ["The remaining notes are on the crystal's structure and ground state.", "Its volume ends 5% smaller than in the measured structure from which it began. The calculation leaves out thermal and zero-point expansion."]}, "run_times": {"this_property": ["Our DFT code, r²SCAN+rVV10 single point with density of states (62 atoms, 48 k-points, 360-point k-mesh for the density of states): 5.0 min on 16 vCPUs (Intel Xeon)."]}}